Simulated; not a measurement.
{"formula": "Li2TiF6", "space_group": "P4_2/mnm", "property": "Seebeck coefficient against doping and temperature", "of": {"carriers": "electrons"}, "method": {"name": "Boltzmann equation at a constant relaxation time, on HSE06's bands with spin–orbit coupling, as our own script fitted them to its levels and r²SCAN's", "program": "The DFT code and BoltzTraP2 26.3.1", "known_error": "In our only tests with gaps over 1 eV in r²SCAN, on three oxides and TiCoSb, whose gaps reach 2.2 eV, it fell short of all 14 measured coefficients, typically by a third. Our checks add no k-points between the lines that a note describes, so a value can occasionally be off by several times what they show, above all where many bands cross near an edge, as in a supercell."}, "notes": ["Each mass is that of one parabolic band with as many electrons and the same conductivity or Seebeck coefficient.", "The values without an axis are for grains of all orientations side by side.", "While one sign of carrier conducts, the coefficient depends on how the relaxation time changes with energy, and not on its length. The second set of values has scattering in proportion to the density of states, which in doped crystals missed measurements by more, nearly always falling short, and sometimes had the wrong sign.", "Doping only moves the Fermi level in the static crystal's bands, which is crude at 10²¹ per cm³. Phonon drag and polarons are left out, and whether the crystal can be so doped or so heated isn't calculated.", "The remaining notes are on the crystal's structure and ground state.", "The gap of a halide in r²SCAN is typically 25 to 35% too narrow, by our tests."], "caution": "Some of these results are doubtful; see the notes after them.", "structure": {"cell": {"a": 4.623, "c": 8.876}, "sites": [["Li", "4e", 0, 0, 0.3384], ["Ti", "2a", 0, 0, 0], ["F", "4f", 0.2874, 0.2874, 0], ["F", "8j", 0.3056, 0.3056, 0.3452]], "relaxed_in": "r²SCAN", "starting_structure": "a measured one from the Crystallography Open Database"}, "values": {"net_doping_per_cm3": [1e+18, 1e+19, 1e+20, 1e+21], "seebeck_coefficient_microvolt_per_K": {"300 K": [-869, -671, -472, -274], "600 K": [-928, -730, -532, -333], "900 K": [-946, -747, -549, -350]}, "seebeck_coefficient_with_scattering_by_density_of_states_microvolt_per_K": {"300 K": [-831, -633, -435, -238], "600 K": [-913, -715, -516, -319], "900 K": [-941, -743, -544, -346]}, "seebeck_coefficient_by_axis_microvolt_per_K": {"a": {"300 K": [-887, -689, -491, -293], "600 K": [-944, -745, -547, -348], "900 K": [-957, -759, -560, -361]}, "c": {"300 K": [-848, -650, -452, -253], "600 K": [-905, -706, -508, -309], "900 K": [-925, -726, -528, -328]}}, "conductivity_over_relaxation_time_1e18_per_ohm_m_s": {"300 K": [0.00054, 0.0054, 0.054, 0.51], "600 K": [0.00026, 0.0026, 0.026, 0.25], "900 K": [0.00018, 0.0018, 0.018, 0.17]}, "conductivity_over_relaxation_time_by_axis_1e18_per_ohm_m_s": {"a": {"300 K": [0.00043, 0.0043, 0.043, 0.41], "600 K": [0.00024, 0.0024, 0.024, 0.23], "900 K": [0.00017, 0.0017, 0.017, 0.17]}, "c": {"300 K": [0.00076, 0.0076, 0.076, 0.71], "600 K": [0.0003, 0.003, 0.03, 0.29], "900 K": [0.00019, 0.0019, 0.019, 0.18]}}, "fermi_level_above_the_conduction_band_bottom_eV": {"300 K": [-0.22, -0.16, -0.1, -0.04], "600 K": [-0.49, -0.37, -0.25, -0.13], "900 K": [-0.77, -0.59, -0.42, -0.24]}, "conductivity_mass_in_electron_masses": {"300 K": [52, 52, 52, 55], "600 K": [110, 110, 110, 110], "900 K": [160, 160, 160, 160]}, "seebeck_mass_in_electron_masses": {"300 K": [18, 18, 18, 18], "600 K": [14, 14, 14, 14], "900 K": [11, 11, 11, 11]}, "highest_power_factor_over_relaxation_time_1e10_W_per_m_K2_s": {"300 K": 3.9, "600 K": 2.8, "900 K": 2.1}, "doping_at_that_power_factor_per_cm3": {"300 K": 1e+21, "600 K": 1e+21, "900 K": 1e+21}, "seebeck_coefficient_at_that_power_factor_microvolt_per_K": {"300 K": -274, "600 K": -333, "900 K": -350}, "gap_of_these_bands_eV": 6.79}, "ground_state": {"method": "r²SCAN", "program": "dft", "energy_above_hull_meV_per_atom": 0, "magnetic_order": "none"}, "notes_on_the_results": {"notes": ["The electrons are so heavy that they may hop rather than move in bands, which the calculation assumes.", "The bands are r²SCAN's, corrected by a fit to HSE06's own levels at 38 k-points. Near the edges the fit misses a point that is left out of it by about 3 meV, on average.", "The bands have a gap of 6.79 eV, against a gap of 5.10 eV in r²SCAN with spin–orbit coupling.", "Within 0.3 eV of their bottom, the conduction bands have minima at Γ (one valley), at R (2 valleys, 0.03 eV higher), at R (one valley, shared by 2 bands, 0.07 eV higher), at a point near k = (0.35, 0.35, 0) (one valley, 0.11 eV higher) and further off at other points. Here k is in the reciprocal axes of the conventional cell. Valleys with a barrier of under 15 meV between them count as one. Where two bands cross, the interpolation can make the crossing look like a valley.", "The sums count the calculated bands' states within 1.2 eV of the band edges, with BoltzTraP2's limit on the Fermi function's argument (fd._FD_XMAX) set to 60. For the second set, our script finds the mean squared velocity at each energy in bins of 0.005 meV, on up to eight randomly shifted k-meshes.", "BoltzTraP2 interpolated the bands from 140 k-points that symmetry leaves distinct, and misses further points near the edges by about 1 meV. The crystal's lattice planes lie up to 8.9 Å apart, so each k-point near a band edge was put on a line of 12 across the zone, at right angles to those planes. As a check, the sums were repeated with lines of half as many, and with a Fourier series that is smoother from one line to the next, each time with other random shifts. That changes the given tables of Seebeck coefficients and conductivities by 2% or less, with a coefficient's size taken as at least 86 μV/K and at most 500.", "The highest power factor is sought among the dopings of 10¹⁷ to 10²¹ per cm³ that give the coefficient the carriers' own sign, and leave the Fermi level within 0.5 eV of the gap. At 300, 600 and 900 K it is still rising at one of those limits."]}, "run_times": {"this_property": ["r²SCAN+SOC single point with band energies, 3 runs (18 atoms, 75 k-points): from 7 s (bands at 6 k-points) to 11 s (bands at 30 k-points) on 16 vCPUs (AMD EPYC), summing to 26 s.", "Gaussian-process model of a hybrid's correction to the bands, 3 runs: 1 to 2 s each on 4 vCPUs (AMD EPYC), summing to 4 s.", "HSE06+SOC single point with band energies, 2 runs (18 atoms, 18 k-points, light settings): 57 s (bands at 14 k-points) and 80 s (bands at 18 k-points) on 16 vCPUs (AMD EPYC).", "r²SCAN+SOC single point with band energies (18 atoms, 75 k-points, bands at 110 k-points): 48 s on 16 vCPUs (Intel Xeon).", "BoltzTraP2, band interpolation and Boltzmann transport, 3 runs (18 atoms, 22 bands): from 41 s to 49 s (both of those: 140 irreducible k-points) on 4 vCPUs (AMD EPYC), summing to 2.2 min.", "BoltzTraP2, band interpolation and search for valleys (18 atoms, 22 bands, 36 irreducible k-points): 3 s on 4 vCPUs (AMD EPYC).", "Together these used 66 vCPU-minutes."]}}